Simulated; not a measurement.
{"formula": "AgScO2", "space_group": "R-3m", "property": "self-trapping of a carrier as a small polaron", "of": {"carrier": "electron"}, "method": {"name": "r²SCAN supercell at one k-point, searched from several distortions in PBEsol, with the carrier's self-interaction avoided by taking its energy from an orbital of the distorted, neutral cell and its forces from a run with a twentieth of it, and corrected for the cell's size", "program": "VASP 6.6.1, with our DFT code for the permittivities, and pydefect 0.10.1 for the correction", "known_error": "In 34 cases in oxides and halides, of which only three were free holes, it agreed with measurement on whether a carrier traps itself."}, "notes": ["A starting distortion around a single atom was calculated for Ag and Sc, and for no other element.", "The remaining notes are on the crystal's structure and ground state.", "r²SCAN puts Cu's and Ag's filled d levels too high, so such a compound's gap is typically 0.8 to 1.5 eV too narrow, and can close."], "caution": "Some of these results are doubtful; see the notes after them.", "structure": {"cell": {"a": 3.204, "c": 18.604}, "sites": [["Ag", "3a", 0, 0, 0], ["Sc", "3b", 0, 0, 0.5], ["O", "6c", 0, 0, 0.1116]], "relaxed_in": "r²SCAN", "starting_structure": "a calculated one from the Materials Project"}, "values": {"trapping_energy_eV": 0.0}, "ground_state": {"method": "r²SCAN", "program": "our DFT code", "energy_above_hull_meV_per_atom": 0, "magnetic_order": "none"}, "notes_on_the_results": {"notes": ["The supercell has 64 atoms, and its images lie 9.7 Å apart. In that cell, at one mean-value k-point, away from Γ, VASP relaxed three starting distortions with PBEsol, and then with r²SCAN the two lowest that stayed localised and the likeliest that didn't. In r²SCAN, at that k-point, the undistorted cell's lowest empty orbital is 56% on Ag, 26% on O and 18% on Sc, counting only what lies within spheres about the atoms, which would miss much of it if it is s-like.", "No self-trapped electron was found. Held on and around one Ag (one with 2 O neighbours), it costs 0.03 eV more than a free electron at the conduction-band bottom, and is on the verge of spreading out. So the trapping energy is given as 0, though that cost is within this method's error. A large polaron, wider than the cell, isn't ruled out."]}, "run_times": {"this_property": ["Our DFT code, r²SCAN single point (4 atoms, 196 k-points): 5 s on 4 vCPUs (AMD EPYC).", "Our DFT code, r²SCAN DFPT Γ-point phonons, permittivity and Born charges with their ground state (4 atoms, 196 k-points, further k-points of its own for the field's response): 20 s on 4 vCPUs (AMD EPYC).", "pydefect, finite-size charge corrections, 5 runs: 3 to 5 s each on 4 vCPUs (AMD EPYC), summing to 19 s."]}}